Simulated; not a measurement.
{"formula": "Au2InGa3", "space_group": "P-1", "property": "Bader charges", "method": {"name": "r²SCAN, with Bader's analysis of the density", "program": "our DFT code", "known_error": "In our tests on over 100 crystals, our DFT code's and VASP's mean charges of an element differed by 0.01 e in the median, and by about 0.3 e at most, in perchlorates, where our DFT code's match a calculation with all the electrons."}, "notes": ["Sites are numbered by element in the order of the structure's list, and are given only where an element's atoms differ by 0.05 e or more.", "A Bader charge is not an oxidation state: in a salt it's usually smaller, and in an alloy it also counts how the atoms share the space.", "Our own script averages the atoms' charges, and gives any maximum of the density on a bond between two like atoms of a non-metal or metalloid to those atoms.", "Electrons between the atoms, as in an electride, count as an atom's unless the density has a maximum there.", "The values leave out spin–orbit coupling."], "caution": "The crystal's structure or ground state is in some doubt; see the notes after the results.", "values": {"mean_charges_e": {"Au": -0.95, "In": 0.61, "Ga": 0.43}, "charges_of_unlike_sites_e": {"Ga1": 0.47, "Ga2": 0.37, "Ga3": 0.46}, "mean_basin_volumes_Å3": {"Au": 24.0, "In": 19.5, "Ga": 16.3}}, "structure": {"cell": {"a": 3.912, "b": 8.271, "c": 8.328, "alpha": 61.37, "beta": 80.84, "gamma": 89.52}, "sites": [["Au", "2i", 0.0015, 0.308, -0.0046], ["Au", "2i", 0.3288, 0.7823, 0.4465], ["In", "2i", 0.3988, 0.3745, 0.2204], ["Ga", "2i", 0.1451, 0.9685, 0.6571], ["Ga", "2i", 0.1662, 0.3983, 0.6352], ["Ga", "2i", 0.4522, 0.8333, 0.1022]], "relaxed_in": "r²SCAN", "starting_structure": "a calculated one from the Alexandria database"}, "ground_state": {"method": "r²SCAN", "program": "our DFT code", "energy_above_hull_meV_per_atom": 101, "magnetic_order": "none"}, "notes_on_the_results": {"notes": ["The remaining notes are on the crystal's structure and ground state.", "Another structure of this formula, one from OQMD in space group P-4m2, lies 77 meV per atom below the crystal."]}, "run_times": {"this_property": ["Our DFT code, r²SCAN single point with Bader charges (12 atoms, 396 k-points): 51 s on 16 vCPUs (Intel Xeon)."]}}